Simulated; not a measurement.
{"formula": "ZrAsSe", "space_group": "P4/nmm", "property": "Bader charges", "method": {"name": "r²SCAN, with Bader's analysis of the density", "program": "our DFT code", "known_error": "In our tests on over 100 crystals, our DFT code's and VASP's mean charges of an element differed by 0.01 e in the median, and by about 0.3 e at most, in perchlorates, where our DFT code's match a calculation with all the electrons."}, "notes": ["A Bader charge is not an oxidation state: in a salt it's usually smaller, and in an alloy it also counts how the atoms share the space.", "Our own script averages the atoms' charges, and gives any maximum of the density on a bond between two like atoms of a non-metal or metalloid to those atoms.", "Electrons between the atoms, as in an electride, count as an atom's unless the density has a maximum there."], "caution": "The crystal's structure or ground state is in some doubt; see the notes after the results.", "values": {"mean_charges_e": {"Zr": 1.81, "As": -0.69, "Se": -1.12}, "mean_basin_volumes_Å3": {"Zr": 13.8, "As": 20.0, "Se": 25.8}}, "structure": {"origin_choice": 2, "cell": {"a": 3.85, "c": 8.039}, "sites": [["Zr", "2c", 0.25, 0.25, 0.2567], ["As", "2a", 0.75, 0.25, 0], ["Se", "2c", 0.25, 0.25, 0.6249]], "relaxed_in": "r²SCAN", "starting_structure": "a calculated one from the Alexandria database"}, "ground_state": {"method": "r²SCAN", "program": "our DFT code", "energy_above_hull_meV_per_atom": 89, "magnetic_order": "none"}, "notes_on_the_results": {"notes": ["The remaining notes are on the crystal's structure and ground state.", "The crystal lies 89 meV per atom above another structure of this formula, one from Alexandria in space group Immm."]}, "run_times": {"this_property": ["Our DFT code, r²SCAN single point with Bader charges (6 atoms, 726 k-points): 23 s on 4 vCPUs (Intel Xeon)."]}}